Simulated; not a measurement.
{"formula": "Sr2AgZn3", "space_group": "Fmmm", "property": "relaxed structure and formation energy", "method": {"name": "r²SCAN", "program": "dft", "known_error": "On alloys and other crystals with few anions or none in our tests, it missed measured formation enthalpies by 0.05 eV per atom and volumes by 1.5% on average. Its competing phases and elements may have used any of our builds. Put on one zero, their energies agreed within 0.13 meV per atom in nine of ten, but about one magnetic run in fifty ended in another state."}, "notes": ["A learned potential took the relaxation's first steps, and DFT finished it. No distortion of lower symmetry was looked for, except any that an order of spins or orbitals brings, so the crystal may be unstable against one.", "The hull is built from a list of measured and predicted phases of these elements, in the same method. Most of those were relaxed by a learned potential and then loosely by DFT, which in a few left the potential's cell as it was.", "In our tests the cohesive energies of 22 transition metals missed by 0.4 eV per atom on average, and a compound carries its elements' errors in proportion.", "The states at the Fermi level are averaged over about 0.1 eV.", "A label such as Sr1 counts that element's sites, in the structure's order.", "The formation energy is relative to fcc Sr (ferromagnetic in r²SCAN, unlike the real metal; the moments lower that metal by about 8 meV per Sr atom), fcc Ag and hcp Zn."], "structure": {"cell": {"a": 8.624, "b": 9.087, "c": 15.657}, "sites": [["Sr", "8f", 0.25, 0.25, 0.25], ["Sr", "8g", 0.244, 0, 0], ["Ag", "8i", 0, 0, 0.1673], ["Zn", "8i", 0, 0, 0.3368], ["Zn", "16m", 0, 0.2447, 0.418]], "relaxed_in": "r²SCAN", "before_relaxation": {"source": "a calculated one from the Alexandria database", "space_group": "Fmmm", "cell": {"a": 8.659, "b": 9.196, "c": 15.81}, "sites": [["Sr", "8f", 0.25, 0.25, 0.25], ["Sr", "8g", 0.2442, 0, 0], ["Ag", "8i", 0, 0, 0.167], ["Zn", "8i", 0, 0, 0.3368], ["Zn", "16m", 0, 0.2457, 0.4177]]}}, "values": {"formation_energy_eV_per_atom": -0.255, "energy_above_hull_meV_per_atom": 10, "cohesive_energy_eV_per_atom": 2.07, "band_gap_eV": 0.0, "states_at_fermi_level_per_eV_per_atom": 0.64, "unenhanced_sommerfeld_coefficient_mJ_per_K2_per_mol_of_atoms": 1.5, "density_g_per_cm3": 5.19, "volume_Å3_per_atom": 25.56, "magnetic_order": "none", "dimensions_of_bonding": 3, "is_polar": false, "nearest_neighbours_Å": {"Zn–Zn": 2.56, "Ag–Zn": 2.65, "Sr–Ag": 3.36}, "neighbours": {"Sr1": "4 Ag at 3.39 Å and 8 Zn (4 at 3.40 and 4 at 3.41 Å)", "Sr2": "2 Ag at 3.36 Å and 10 Zn (2 at 3.38 and 8 at 3.39 Å)", "Ag": "3 Zn (1 at 2.65 and 2 at 2.68 Å) and 6 Sr (2 at 3.36 and 4 at 3.39 Å)", "Zn1": "2 Zn at 2.56 Å, 1 Ag at 2.65 Å and 6 Sr (2 at 3.38 and 4 at 3.41 Å)", "Zn2": "2 Zn at 2.56 and 2.57 Å, 1 Ag at 2.68 Å and 6 Sr (4 at 3.39 and 2 at 3.40 Å)"}, "lowest_mixture_of_other_formulas": [{"formula": "SrAg", "space_group": "Pnma", "share_of_atoms": 0.333, "formation_energy_eV_per_atom": -0.289, "structure_is_from": "the Materials Project"}, {"formula": "SrZn5", "space_group": "Pnma", "share_of_atoms": 0.333, "formation_energy_eV_per_atom": -0.26, "structure_is_from": "the Materials Project"}, {"formula": "SrZn2", "space_group": "Imma", "share_of_atoms": 0.333, "formation_energy_eV_per_atom": -0.246, "structure_is_from": "the Materials Project"}], "energy_above_that_mixture_meV_per_atom": 10}, "notes_on_the_results": {"notes": ["Another structure of this formula, one from OQMD in space group Cm, lies 2 meV per atom above the crystal, which counts as a tie, and its volume is about 7% smaller.", "No lower state came from starting with parallel spins."]}, "run_times": {"relaxation_and_ground_state": ["The learned potential PET-MAD, first guess at the structure, which DFT may not use (12 atoms): 13 s on 4 vCPUs (AMD EPYC).", "r²SCAN single point, 4 runs (12 atoms): from 20 s (128 k-points, spin-polarised, light settings) to 23 s (32 k-points, spin-polarised) on 4 vCPUs, summing to 87 s.", "r²SCAN single point (12 atoms, 288 k-points): 11 s on 16 vCPUs (Intel Xeon).", "r²SCAN relaxation (12 atoms, 128 k-points, 5 steps): 9 s on 16 vCPUs (AMD EPYC).", "r²SCAN single point with band energies (12 atoms, 147 k-points, bands at 137 k-points): 17 s on 16 vCPUs (AMD EPYC).", "Together these used 17 vCPU-minutes."]}}